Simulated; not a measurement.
{"formula": "PrOBr", "space_group": "P4/nmm", "property": "point defect", "of": {"defect": "Tb on Pr's site"}, "method": {"name": "r²SCAN+rVV10 supercell at one k-point, searched from several starting structures in PBEsol, corrected for its size, and set against HSE06's band edges, with the 4f electrons of Tb held in the core, as many as Tb³⁺ has", "program": "VASP 6.6.1, with our DFT code for the band edges and the permittivity, and pydefect 0.10.1 for the correction", "known_error": "This sort of defect wasn't checked systematically, but donors' levels deeper than 0.1 eV were 0.4 eV from measured ones on average, and anion vacancies' 0.6 eV; any level at which the 4f shell of Tb gains or loses an electron is missing, and so is any charge that needs one; formation energies were 0.5 eV off for Schottky and Frenkel pairs, nearly all in halides, and a like calculation of neutral oxygen vacancies was 0.8 eV off."}, "notes": ["Charges from +2 to −2 were calculated, in a supercell of 48 atoms whose images lie 11.0 Å apart. There, at one mean-value k-point, away from Γ, VASP relaxed 15 defect structures with PBEsol, and then, with r²SCAN+rVV10, the best at each charge that the defect held. A relaxation stops, often at its first step in the second functional, once it is predicted to gain under 4 meV more in the first or 8 meV in the second, and that gain is counted. One that runs out of steps may have up to 50 meV left. The size correction (after Kumagai and Oba) uses a static permittivity of 10.6 to 13.8 by axis.", "Br₂ and O₂ are taken as no richer than at 1000 K and 1 bar, and all else is at 0 K.", "An electron that might trap itself beside it wasn't sought. Only the nearest neighbours are listed, so longer bonds may be left out. HSE06 often makes so wide a gap too narrow, by a few tenths of an eV or, in the widest, by over 2 eV, so levels may lie further from one edge or both than is given, and one just inside the true gap may be missed. The edges' error also passes into the formation energies of charged states, and of those with a shallow or localised carrier.", "The remaining notes are on the crystal's structure and ground state.", "Pr is calculated as trivalent, with its 4f electrons held in the core, so their moment and levels are left out. Its PAW file is pslibrary's, regenerated with an added f projector that was set by agreement with VASP.", "Pr's filled 4f level can really lie above the anions' bands, and narrow the gap greatly.", "The gap in r²SCAN+rVV10 is usually too narrow, unless a real 4f level lies inside it."], "caution": "Some of these results are doubtful; see the notes after them.", "structure": {"origin_choice": 2, "cell": {"a": 4.107, "c": 7.364}, "sites": [["Pr", "2c", 0.25, 0.25, 0.1613], ["O", "2a", 0.75, 0.25, 0], ["Br", "2c", 0.25, 0.25, 0.636]], "relaxed_in": "r²SCAN+rVV10", "starting_structure": "a measured one from the Crystallography Open Database"}, "values": {"host_band_gap_eV": 5.53, "stable_charges": [0], "transition_levels": [], "formation_energy_with_fermi_level_at_valence_band_top_eV": {"0": 0.18}, "formation_energy_with_fermi_level_in_mid_gap_eV": 0.18, "growth_for_these_energies": {"favours_the_defect": "most", "chemical_potentials_from_elements_at_0_K_eV": {"Tb": -0.6, "Pr": -0.26}, "in_equilibrium_with": ["solid TbOBr (structure by analogy)"]}}, "ground_state": {"method": "r²SCAN+rVV10", "program": "our DFT code", "energy_above_hull_meV_per_atom": 0, "magnetic_order_without_4f_moments": "none"}, "notes_on_the_results": {"notes": ["Aligned by the mean electrostatic potential, HSE06's valence-band top lies 0.55 eV below r²SCAN+rVV10's, and its conduction-band bottom 0.22 eV above r²SCAN+rVV10's, whose gap is 4.76 eV with the supercell's settings. The 4f electrons of Pr are held in the core, so any band edge, level or trapping that they would bring is left out. Unless it is said below, a deep level stays put while those edges move, so its depth changes by that edge's shift.", "At a charge of 0, it has 4 O at 2.25 Å and 4 Br at 3.30 Å, where Pr had 4 O at 2.37 Å and 4 Br at 3.27 Å. At a charge of +1 the defect has the localised hole. 47% of its orbital is on one Br, with 16% in all on two O nearby. The Br's 5 bonds to Pr, of 3.24 to 3.82 Å, shorten by between 0.00 and 0.15 Å, and its bond to Tb, of 3.74 Å, lengthens by 0.21 Å.", "At a charge of +2 it or the atoms near it can rearrange, but the best such structure that was found misses being stable by 0.23 eV where it comes nearest: it has 4 O at 2.21 to 2.29 Å and 3 Br at 2.97 to 3.11 Å, where Pr had 4 O at 2.37 Å and 4 Br at 3.27 Å (of which 1 Br is now 3.58 Å away), and lies 0.4 Å off the site, and 2 O atoms have moved 0.7 Å off their sites, and two O have formed a bond of 1.53 Å.", "The competing phases have Pr and Tb only as trivalent, so a real phase with another valence could raise the defect's least cost.", "The following capture's numbers are only for information, and aren't settled, since the energy of one of its two charges isn't. At a charge of +1 the defect can capture an electron from the conduction-band bottom, which frees 5.25 eV. The atoms then move, by 3.1 amu^½ Å in mass-weighted distance, and give 0.53 eV to phonons, so the emission peaks at 4.72 eV. Of that relaxation, 0.27 eV is the correction for the cell's size, mostly for the ions' polarisation beyond it. The motion and its forces are only those within the cell. By the forces that set off that motion, the phonons' mean energy is 35 meV, and so the Huang–Rhys factor is 15. That makes the band 0.32 eV wide at half its height in the cold, and 0.42 eV at 300 K. The two states' parabolas cross 10.5 eV up, which is the classical barrier to capture without light. Any error in HSE06's gap passes into these energies.", "The 4f electrons of Tb are held in the core, so any band edge, level or trapping that they would bring is left out. A real Pr ion may take a hole itself, and turn tetravalent, so a state or level that has holes on other atoms may not be real.", "A hole traps itself beside it by 0.27 eV, and in the perfect crystal by 0.19 eV, so the defect hardly binds it, and the energy and levels at a charge of +1 aren't counted.", "These numbers aren't settled, and are only for information. With the Fermi level at the valence-band top, the formation energy came out at 0.14 eV at a charge of +2 and −0.09 eV at +1. A localised carrier's energy is from an orbital of the distorted cell without it, and moves with its band edge from r²SCAN to HSE06. Counted from the valence-band top, the runs put the level (+1/0) at 0.27 eV."]}, "run_times": {"this_property": ["Our DFT code, r²SCAN single point, 2 runs (6 atoms): 6 s (64 k-points) and 9 s (294 k-points) on 4 vCPUs (AMD EPYC).", "Our DFT code, r²SCAN single point with band energies, 3 runs (6 atoms): from 5 s (144 k-points, bands at 4 k-points) to 8 s (64 k-points, bands at 66 k-points) on 4 vCPUs (AMD EPYC), summing to 20 s.", "Our DFT code, HSE06 single point with band energies (6 atoms, 75 k-points, bands at 3 k-points): 34 s on 16 vCPUs (AMD EPYC).", "Our DFT code, r²SCAN DFPT Γ-point phonons, permittivity and Born charges with their ground state (6 atoms, 64 k-points, 64-point k-mesh for the field's response in a reduced basis, 288-point k-mesh for the sum of the electric susceptibility): 91 s on 4 vCPUs (AMD EPYC).", "pydefect, finite-size charge corrections, 19 runs: 2 to 4 s each on 4 vCPUs (AMD EPYC), summing to 43 s.", "Its runs, timed or not, include those on the perfect crystal, and any on an element, but not those behind its hull of competing phases."]}}